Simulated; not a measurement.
{"formula": "Mn3Fe(PO4)4", "space_group": "Pm", "property": "effective masses", "method": {"name": "r²SCAN+U without spin–orbit coupling or phonons, as the bare bands' conductivity masses, averaged over each edge's carriers at 300 K", "program": "The DFT code and BoltzTraP2 26.3.1", "known_error": "We have no test on magnets, whose masses depend strongly on the functional and the U."}, "notes": ["A carrier's mass is the harmonic mean over directions.", "The distance to the next band is the least at one k-point, among the states within 0.1 eV of the edge.", "A density-of-states mass is that of one band with both spins which would hold as many carriers.", "The moments are held in their order, which a real crystal may have lost at 300 K. Another order, even of nearly the same energy, can halve or double a heavy mass.", "These masses can depend strongly on the U, and with the same U two codes differed by a quarter in one of our tests. Real carriers in such a crystal may hop as small polarons, which are left out.", "Coordinates of k are in the reciprocal axes of the conventional cell.", "The remaining notes are on the crystal's structure and ground state.", "In our tests on oxides, the gap in r²SCAN with a U missed measured ones by 0.5 eV on average, and was about as often too wide as too narrow.", "r²SCAN+U can choose the wrong magnetic order, or give one to a crystal that really has none."], "caution": "Some of these results are doubtful; see the notes after them.", "values": {"electron_mass_mₑ": 2.3, "electron_masses_by_direction_mₑ": {"along b": 0.85, "along c": 11, "along a": 23}, "electron_density_of_states_mass_mₑ": 3.9, "effective_density_of_conduction_states_at_300_K_per_cm3": 1.9e+20, "conduction_bottom_at": "zone-boundary point k = (0.5, 0, 0)", "distance_to_the_next_conduction_band_of_its_spin_eV": 0.19, "distance_to_the_conduction_bottom_of_the_other_spin_eV": 0.28, "hole_mass_mₑ": 1.7, "hole_masses_by_direction_mₑ": {"along b": 0.6, "along [101]": 20, "at 26° from a": 31}, "hole_density_of_states_mass_mₑ": 3.6, "effective_density_of_valence_states_at_300_K_per_cm3": 1.7e+20, "valence_top_at": "zone-boundary point k = (0.5, 0, 0)", "distance_to_the_next_valence_band_of_its_spin_eV": 0.13, "distance_to_the_valence_top_of_the_other_spin_eV": 0.03}, "structure": {"cell": {"a": 4.802, "b": 5.904, "c": 9.708, "beta": 90.39}, "sites": [["Mn", "1a", 0, 0, 0], ["Mn", "1a", 0.3394, 0, 0.4976], ["Mn", "1b", 0.498, 0.5, 0.9293], ["Fe", "1b", 0.859, 0.5, 0.4364], ["P", "1a", 0.5169, 0, 0.8113], ["P", "1a", 0.8141, 0, 0.3116], ["P", "1b", 0.023, 0.5, 0.1168], ["P", "1b", 0.3145, 0.5, 0.6214], ["O", "1a", 0.1303, 0, 0.3362], ["O", "1a", 0.2027, 0, 0.8361], ["O", "1a", 0.5646, 0, 0.6556], ["O", "1a", 0.7671, 0, 0.1558], ["O", "1b", 0.0745, 0.5, 0.2711], ["O", "1b", 0.2557, 0.5, 0.7755], ["O", "1b", 0.6242, 0.5, 0.5967], ["O", "1b", 0.7079, 0.5, 0.0912], ["O", "2c", 0.1678, 0.2964, 0.0462], ["O", "2c", 0.1628, 0.2987, 0.548], ["O", "2c", 0.6649, 0.2034, 0.8805], ["O", "2c", 0.6707, 0.2046, 0.3821]], "relaxed_in": "r²SCAN+U (U = 1.7 eV on Mn and 2.5 eV on Fe)", "starting_structure": "a calculated one from the Alexandria database"}, "ground_state": {"method": "r²SCAN+U", "program": "dft", "energy_above_hull_meV_per_atom": 14, "magnetic_order": "ferrimagnetic", "kind_of_order_is_decided_in_this_method": false}, "notes_on_the_results": {"notes": ["The gap of these bands, 1.36 eV, is well under HSE06's, 2.76, but HSE06 can overstate the gaps of such compounds, so either may be the nearer.", "The remaining notes are on the crystal's structure and ground state.", "The magnetic order is undecided, since the lowest states are too close to rank with confidence."]}, "run_times": {"this_property": ["r²SCAN+U single point with band energies, 5 runs (24 atoms, 128 k-points, spin-polarised): from 44 s (bands at 57 k-points) to 2.1 min (bands at 320 k-points) on 16 vCPUs (AMD EPYC), summing to 8.1 min.", "BoltzTraP2, band interpolation and Boltzmann transport (24 atoms, 6 bands, 467 irreducible k-points): 5 s on 4 vCPUs (Intel Xeon).", "Together these used 2.2 vCPU-hours."]}}